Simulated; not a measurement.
{"formula": "YPd9Bi2", "space_group": "P4/mmm", "property": "orbital make-up of the electronic states", "method": {"name": "r²SCAN, with Löwdin's projections of the states", "program": "our DFT code", "known_error": "In our tests on 61 crystals, our DFT code and VASP agreed within 0.05 eV on a centre and 1 point on a share nine times in ten, but another choice of orbitals often changes a share by 10 to 60% of itself, and typically moves a centre by 0.1 eV, or by 0.3 for an early metal's d and 0.7 for a metal's p."}, "notes": ["Our DFT code projects the states on free atoms' orbitals, made orthogonal by Löwdin's method, and our own script averages over energy, so counts and shares are approximate.", "A shell's centre is the mean energy of the middle 80% of its filled states, over all its element's atoms, and its marks are the means around their 10% and 90% points. Its count includes its share of the bonds, so a formally empty shell has one too.", "Energies are from the Fermi level, and states are counted down to −12 eV, or −17 for Y 4d, Bi 6s and Bi 6p. A shell may have gaps between its marks, so its centre is a mean and needn't be a level. Weight in a distant band can pull a mark far out, and the centre too.", "Densities of states are of both spins, and are converged to about 5%, except beside narrow peaks and in dips. Those at the Fermi level are averaged over about 0.1 eV, so beside a steep edge they take in its tail.", "The rest of the states lies in shells that aren't named, such as most elements' outer s, or in no orbital, as between the atoms. Most metals' empty p shells aren't projected on, so their neighbours' counts and shares take in part of that weight.", "The d shell of Y is wide enough to take in part of the neighbours' states, so its weight in the filled states and at the Fermi level can be too high.", "These states are calculated without spin–orbit coupling, which would split Bi 6p."], "values": {"filled_shells": {"Y 4d": {"electrons_per_atom": 1.9, "centre_eV": -3.08, "lower_mark_eV": -4.8, "upper_mark_eV": -1.2}, "Pd 4d": {"electrons_per_atom": 9.3, "centre_eV": -2.91, "lower_mark_eV": -4.6, "upper_mark_eV": -1.3}, "Bi 6s": {"electrons_per_atom": 1.7, "centre_eV": -11.52, "lower_mark_eV": -12.7, "upper_mark_eV": -2.9}, "Bi 6p": {"electrons_per_atom": 2.9, "centre_eV": -4.73, "lower_mark_eV": -6.2, "upper_mark_eV": -1.2}}, "states_at_the_fermi_level_per_eV_per_atom": 0.38, "mean_states_per_eV_per_atom_in_ranges_from_the_fermi_level": {"−1.5 to 0 eV": 0.64, "−0.3 to 0 eV": 0.26, "0 to 0.3 eV": 0.49, "0 to 1.5 eV": 0.42}, "shares_at_the_fermi_level_percent": {"Pd 4d": 48, "Bi 6p": 28, "Y 4d": 5, "Bi 6s": 1, "the rest": 17}, "states_at_the_fermi_level_per_eV_per_atom_of_its_element": {"Y 4d": 0.2, "Pd 4d": 0.24, "Bi 6s": 0.03, "Bi 6p": 0.64}}, "structure": {"cell": {"a": 4.105, "c": 12.246}, "sites": [["Y", "1a", 0, 0, 0], ["Pd", "1c", 0.5, 0.5, 0], ["Pd", "2e", 0, 0.5, 0.5], ["Pd", "2h", 0.5, 0.5, 0.3371], ["Pd", "4i", 0, 0.5, 0.1672], ["Bi", "2g", 0, 0, 0.3318]], "relaxed_in": "r²SCAN", "starting_structure": "a calculated one from the Alexandria database"}, "ground_state": {"method": "r²SCAN", "program": "our DFT code", "energy_above_hull_meV_per_atom": 11, "magnetic_order": "none"}, "notes_on_the_results": {"notes": ["Within 1.5 eV of the Fermi level the density of states, per eV and atom and averaged over about 0.1 eV, is highest (1.35) at the lower end of that range. Within 1.5 eV of the Fermi level it is lowest (0.20) at −0.30 eV.", "The remaining notes are on the crystal's structure and ground state.", "Spin–orbit coupling takes the ground state's density of states at the Fermi level from 0.38 to 0.45 per eV per atom."]}, "run_times": {"this_property": ["Our DFT code, r²SCAN single point with density of states (12 atoms, 243 k-points, 1,536-point k-mesh for the density of states): 23 s on 16 vCPUs (AMD EPYC)."]}}